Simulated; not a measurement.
{"formula": "LiAgS", "space_group": "Cmme", "property": "orbital make-up of the electronic states", "method": {"name": "r²SCAN, with Löwdin's projections of the states", "program": "our DFT code", "known_error": "In our tests on 61 crystals, our DFT code and VASP agreed within 0.05 eV on a centre and 1 point on a share nine times in ten, but another choice of orbitals often changes a share by 10 to 60% of itself, and typically moves a centre by 0.1 eV, or by 0.3 for an early metal's d and 0.7 for a metal's p."}, "notes": ["Our DFT code projects the states on free atoms' orbitals, made orthogonal by Löwdin's method, and our own script averages over energy, so counts and shares are approximate.", "A shell's centre is the mean energy of the middle 80% of its filled states, over all its element's atoms, and its marks are the means around their 10% and 90% points. Its count includes its share of the bonds, so a formally empty shell has one too.", "Energies are from the valence-band top, and states are counted down to −12 eV, or −17 for S 3p. A shell may have gaps between its marks, so its centre is a mean and needn't be a level. Weight in a distant band can pull a mark far out, and the centre too.", "The shares of the highest filled and the lowest empty state are means over any states that are degenerate with them. Those within 0.3 eV can differ, since a flatter band nearby can outweigh that state.", "The remaining notes are on the crystal's structure and ground state.", "r²SCAN puts Cu's and Ag's filled d levels too high, so such a compound's gap is typically 0.6 to 1.1 eV too narrow, and can close."], "caution": "Some of these results are doubtful; see the notes after them.", "structure": {"cell": {"a": 5.965, "b": 6.319, "c": 6.062}, "sites": [["Li", "4a", 0.25, 0, 0], ["Ag", "4f", 0.25, 0.25, 0.5], ["S", "4g", 0, 0.25, 0.1905]], "relaxed_in": "r²SCAN", "starting_structure": "a calculated one from the Open Quantum Materials Database"}, "values": {"filled_shells": {"Ag 4d": {"electrons_per_atom": 9.8, "centre_eV": -3.7, "lower_mark_eV": -4.9, "upper_mark_eV": -2.1}, "S 3p": {"electrons_per_atom": 5.2, "centre_eV": -2.54, "lower_mark_eV": -5.0, "upper_mark_eV": -1.0}}, "shares_within_0.3_eV_of_the_valence_band_top_percent": {"S 3p": 58, "Ag 4d": 33, "the rest": 9}, "shares_within_0.3_eV_of_the_conduction_band_bottom_percent": {"S 3p": 5, "Ag 4d": 2, "the rest": 93}, "shares_of_the_highest_filled_state_percent": {"S 3p": 60, "Ag 4d": 33, "the rest": 7}, "shares_of_the_lowest_empty_state_percent": {"the rest": 100}}, "ground_state": {"method": "r²SCAN", "program": "our DFT code", "energy_above_hull_meV_per_atom": 0, "magnetic_order": "none"}, "notes_on_the_results": {"notes": ["The rest of the states lies in shells that aren't named, such as most elements' outer s, or in no orbital, as between the atoms. At the conduction-band bottom it is so large that the named shells are a poor description. Most metals' empty p shells aren't projected on, so their neighbours' counts and shares take in part of that weight."]}, "run_times": {"this_property": ["Our DFT code, r²SCAN single point with density of states (6 atoms, 144 k-points, 1,521-point k-mesh for the density of states): 29 s on 4 vCPUs (Intel Xeon)."]}}